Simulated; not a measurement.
{"formula": "K3PbMn2F9", "space_group": "P-3m1", "property": "band gap", "method": {"name": "HSE06, without phonons or spin–orbit coupling, but for the values that name the coupling", "program": "dft", "known_error": "In our tests on 44 magnetic insulators of 3d metals, HSE06 missed the measured gap, mostly an edge of absorption, by 0.7 eV on average, and was usually too wide."}, "notes": ["Excitations within a partly filled d shell can absorb light far below this gap.", "That is with the moments along c, and is only an estimate, since a magnet's band edges may be other states in the two methods.", "The remaining notes are on the crystal's structure and ground state.", "r²SCAN+U can choose the wrong magnetic order, or give one to a crystal that really has none."], "values": {"band_gap_eV": 4.54, "gap_type": "indirect", "valence_top_at": "K", "conduction_bottom_at": "M", "least_direct_gap_eV": 4.64, "least_direct_gap_at": "M", "band_gap_with_spin_orbit_eV": 4.21, "sizes_of_the_largest_moments_within_atomic_spheres_μB": {"Mn": 4.21}}, "structure": {"cell": {"a": 6.035, "c": 8.056}, "sites": [["K", "1a", 0, 0, 0], ["K", "2d", "1/3", "2/3", 0.2694], ["Pb", "1b", 0, 0, 0.5], ["Mn", "2d", "1/3", "2/3", 0.8456], ["F", "3e", 0.5, 0, 0], ["F", "6i", 0.1689, 0.8311, 0.7026]], "relaxed_in": "r²SCAN+U (U = 1.7 eV on Mn)", "starting_structure": "a calculated one from the Alexandria database"}, "ground_state": {"method": "r²SCAN+U", "program": "dft", "energy_above_hull_meV_per_atom": 46, "band_gap_eV": 3.61, "band_gap_with_spin_orbit_eV": 3.28, "magnetic_order": "antiferromagnetic"}, "notes_on_the_results": {"notes": ["The gap with spin–orbit coupling is HSE06's, less the 0.33 eV that the coupling takes from the gap in r²SCAN+U on this structure."]}, "run_times": {"this_property": ["HSE06 single point with band energies (15 atoms, 18 k-points, bands at 2 k-points, spin-polarised): 21 s on 16 vCPUs (AMD EPYC)."]}}